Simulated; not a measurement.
{"formula": "SrCaGa4O8", "space_group": "Imm2", "property": "effective masses", "method": {"name": "r²SCAN without spin–orbit coupling or phonons, as the bare bands' conductivity masses, averaged over each edge's carriers at 300 K", "program": "The DFT code and BoltzTraP2 26.3.1", "known_error": "We have no test on bands as narrow as its holes', whose masses depend strongly on the functional, and whose real carriers often hop as small polarons, while in our tests the electrons' masses of 12 semiconductors were 8% off HSE06's."}, "notes": ["A carrier's mass is the harmonic mean over directions.", "The distance to the next band is the least at one k-point, among the states within 0.1 eV of the edge.", "The remaining notes are on the crystal's structure and ground state.", "The gap in r²SCAN is typically 20 to 30% too narrow, by our tests."], "structure": {"cell": {"a": 8.07, "b": 9.107, "c": 5.145}, "sites": [["Sr", "2a", 0, 0, 0], ["Ca", "2b", 0, 0.5, 0.4374], ["Ga", "8e", 0.2124, 0.333, 0.9683], ["O", "4c", 0.1871, 0, 0.5943], ["O", "4d", 0, 0.3252, 0.0955], ["O", "8e", 0.2104, 0.3398, 0.6103]], "relaxed_in": "r²SCAN", "starting_structure": "a calculated one, made by putting other elements into a structure from the Materials Project or the Crystallography Open Database and relaxing it with the learned potential PET-OMat"}, "values": {"electron_mass_mₑ": 0.37, "electron_masses_by_direction_mₑ": {"along c": 0.35, "along b": 0.35, "along a": 0.42}, "electron_density_of_states_mass_mₑ": 0.37, "effective_density_of_conduction_states_at_300_K_per_cm3": 5.6e+18, "conduction_bottom_at": "Γ", "distance_to_the_next_conduction_band_eV": 3.44, "hole_mass_mₑ": 4.8, "hole_masses_by_direction_mₑ": {"along a": 2.2, "along c": 8.3, "along b": 18}, "hole_density_of_states_mass_mₑ": 7.9, "effective_density_of_valence_states_at_300_K_per_cm3": 5.5e+20, "valence_top_at": "Γ", "distance_to_the_next_valence_band_eV": 0.06}, "ground_state": {"method": "r²SCAN", "program": "dft", "energy_above_hull_meV_per_atom": 12, "magnetic_order": "none"}, "run_times": {"this_property": ["r²SCAN single point with band energies, 3 runs (14 atoms, 45 k-points): from 7 s (bands at 1 k-point) to 25 s (bands at 54 k-points) on 4 vCPUs (AMD EPYC), summing to 55 s.", "r²SCAN single point with band energies, 4 runs (14 atoms, 45 k-points): from 17 s to 24 s (both of those: bands at 320 k-points) on 16 vCPUs (AMD EPYC), summing to 83 s.", "BoltzTraP2, band interpolation and Boltzmann transport (14 atoms, 7 bands, 528 irreducible k-points): 21 s on 4 vCPUs (Intel Xeon).", "Together these used 27 vCPU-minutes."]}}